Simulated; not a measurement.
{"formula": "La2O2Te", "space_group": "I4/mmm", "property": "point defect", "of": {"defect": "interstitial Te"}, "method": {"name": "HSE06 supercell at one k-point, with the atoms held where r²SCAN left them after a search in PBEsol, and corrected for its size", "program": "VASP 6.6.1, with our DFT code for the band gap and the permittivities, and pydefect 0.10.1 for the correction", "known_error": "This sort of defect wasn't checked systematically, but donors' levels deeper than 0.1 eV were 0.3 eV from measured ones on average, and anion vacancies' 0.5 eV."}, "notes": ["Charges from +4 to −2 were calculated, in a supercell of 60 atoms whose images lie 11.7 Å apart. There, at one mean-value k-point, away from Γ, VASP relaxed 32 defect structures with PBEsol, and then, with r²SCAN, the best at each charge that the defect held. A relaxation stops, often at its first step in the second functional, once it is predicted to gain under 4 meV more in the first or 8 meV in the second, and that gain is counted. One that runs out of steps may have up to 50 meV left. The size correction (after Kumagai and Oba) uses a static permittivity of 16 to 24 by axis.", "Each charge's spin was chosen in PBEsol, at a k-point that splits degenerate levels, so a higher one may be the true one. Only its likeliest places were calculated, so a lower one may have been missed. Only the nearest neighbours are listed, so longer bonds may be left out.", "The remaining notes are on the crystal's structure and ground state.", "The gap in r²SCAN is typically 20 to 30% too narrow, by our tests.", "With spin–orbit coupling a gap in r²SCAN is usually too narrow, so it needn't be nearer the real one than the gap without."], "caution": "Some of these results are doubtful; see the notes after them.", "values": {"host_band_gap_eV": 2.78, "stable_charges": [2, 1, 0], "transition_levels": [{"charges": "+2/+1", "above_valence_band_eV": 0.65, "below_conduction_band_eV": 2.12}, {"charges": "+1/0", "above_valence_band_eV": 0.66, "below_conduction_band_eV": 2.11}]}, "structure": {"cell": {"a": 4.131, "c": 13.159}, "sites": [["La", "4e", 0, 0, 0.3409], ["O", "4d", 0, 0.5, 0.25], ["Te", "2a", 0, 0, 0]], "relaxed_in": "r²SCAN", "starting_structure": "a measured one from the Crystallography Open Database"}, "ground_state": {"method": "r²SCAN", "program": "our DFT code", "energy_above_hull_meV_per_atom": 0, "magnetic_order": "none"}, "notes_on_the_results": {"notes": ["VASP then ran HSE06 on four of the defect's structures and on the perfect cell, with the atoms held. Those are the states that were stable in r²SCAN or might become so, and the hybrid hasn't tested any other charge. The valence-band top is the perfect cell's highest level, moved by r²SCAN's step from its k-point to the true top, and the gap of 2.8 eV is HSE06's by our DFT code. These values leave out spin–orbit coupling, which narrows the ground state's gap by 0.19 eV.", "As the Fermi level rises through the gap, the defect's charge goes from +2 to +1, then 0. (+2/+1) lies 0.65 eV above the valence-band top and 2.12 eV below the conduction-band bottom. (+1/0) lies 0.66 eV above the valence-band top and 2.11 eV below the conduction-band bottom. No negative state was found to be stable in the gap.", "Counting from the valence-band top, the study from r²SCAN's energies, in the same gap, has (+2/+1) at 0.59 eV; (+1/0) at 0.70 eV.", "At a charge of 0, it has 2 Te at 2.73 to 3.15 Å and 4 La at 3.16 Å, and one Te atom has moved 1.4 Å away from it. At a charge of +1, with one unpaired electron and 53% of the atoms' spin on two Te, it has 2 Te at 2.82 to 3.03 Å, 4 La at 3.17 Å and 1 O at 3.44 Å, and one Te atom has moved 1.4 Å away from it. At a charge of +2, it has 2 Te at 2.94 Å, 4 La at 3.14 Å and 2 O at 3.39 Å, and 2 Te atoms have moved 0.8 to 0.9 Å away from it.", "Much of the conduction-band bottom lies on La, whose 4f levels r²SCAN misplaces, so the defect's levels are less sure than usual.", "The charge +1 is stable by only 0.01 eV, which is within this method's error, so it may not be stable at all. HSE06 often makes so wide a gap too narrow, by a few tenths of an eV or, in the widest, by over 2 eV, so levels may lie further from one edge or both than is given, and one just inside the true gap may be missed."]}, "run_times": {"this_property": ["Our DFT code, r²SCAN single point (5 atoms, 100 k-points): 5 s on 4 vCPUs (AMD EPYC).", "Our DFT code, HSE06 single point with band energies (5 atoms, 147 k-points, bands at 4 k-points): 54 s on 16 vCPUs (AMD EPYC).", "Our DFT code, r²SCAN single point with band energies (5 atoms, 147 k-points, bands at 4 k-points): 6 s on 4 vCPUs (AMD EPYC).", "Our DFT code, r²SCAN DFPT Γ-point phonons, permittivity and Born charges with their ground state (5 atoms, 147 k-points, further k-points of its own for the field's response): 46 s on 4 vCPUs (AMD EPYC).", "pydefect, finite-size charge corrections, 31 runs: 2 to 3 s each on 4 vCPUs, summing to 66 s.", "Its runs, timed or not, include those on the perfect crystal, and the semilocal search for the defect's structures."]}}